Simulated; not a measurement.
{"formula": "GdPtSn", "space_group": "P-62m", "property": "Mössbauer parameters", "of": {"nucleus": "155Gd"}, "method": {"name": "r²SCAN", "program": "dft", "known_error": "In our tests its isomer shifts missed 17 measured ones by 0.02 mm/s on average, of a range of 0.7."}, "notes": ["The parameters are for atoms at rest. Velocities are for the γ ray of 86.5 keV. The coupling is eQVzz, for the ground level's tabulated quadrupole moment Q of +1270 mb (Stone, IAEA, INDC(NDS)-0833, 2021).", "The isomer shift is against a source in SmPd₃, from the density at the nucleus by a straight line that is fitted to the measured shifts of 17 sites. Thirteen of those sites are in closely related silicides, and none is in an oxide. In our tests on three metals, Vzz was 0.4 to 1.6 times the measured one.", "Spin–orbit coupling is left out, which can move the gradients at and beside Gd, Pt and Sn. In our tests it moved some heavy elements' by next to nothing, and Bi's in Bi₂Se₃ by over half.", "The gradients are those of the magnetic state, whose order, uneven filling of the orbitals or slight distortion can give a site a gradient or an asymmetry that the structure's symmetry forbids.", "The remaining notes are on the crystal's structure and ground state.", "r²SCAN can choose the wrong magnetic order in a metal."], "caution": "The crystal's structure or ground state is in some doubt; see the notes after the results.", "structure": {"cell": {"a": 7.51, "c": 4.057}, "sites": [["Gd", "3f", 0.4072, 0, 0], ["Pt", "1a", 0, 0, 0], ["Pt", "2d", "1/3", "2/3", 0.5], ["Sn", "3g", 0.7431, 0, 0.5]], "relaxed_in": "r²SCAN", "starting_structure": "a calculated one from the Materials Project"}, "values": {"sites": {"Gd": {"isomer_shift_mm_per_s": 0.41, "quadrupole_coupling_mm_per_s": 2.8, "Vzz_1e21_V_per_m2": 6.37, "asymmetry": 0.37, "Vzz_axis": "at right angles to c (towards a neighbouring Pt)"}}}, "ground_state": {"method": "r²SCAN", "program": "dft", "energy_above_hull_meV_per_atom": 0, "magnetic_order": "ferromagnetic", "kind_of_order_is_decided_in_this_method": false}, "notes_on_the_results": {"notes": ["No hyperfine field is given, since in our tests at Eu and Gd its contact part was 3 to 8 times the whole measured field.", "The remaining notes are on the crystal's structure and ground state.", "The magnetic order is undecided, since the lowest states are too close to rank with confidence."]}, "run_times": {"this_property": ["r²SCAN single point with electric field gradients, 2 runs (9 atoms, spin-polarised): 2.0 min (1,296 k-points) and 2.8 min (2,420 k-points) on 16 vCPUs (AMD EPYC)."]}}